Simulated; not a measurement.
{"formula": "CsKHfS3", "space_group": "C2/c", "property": "relaxed structure and formation energy", "method": {"name": "r²SCAN+rVV10", "program": "dft"}, "notes": ["A learned potential took the relaxation's first steps, and DFT finished it. No distortion of lower symmetry was looked for, except any that an order of spins or orbitals brings, so the crystal may be unstable against one.", "The values with spin–orbit coupling rest on a further run, with no atom moved. All the others leave it out.", "The hull is built from a list of measured and predicted phases of these elements, in the same method. Most of those were relaxed by a learned potential and then loosely by DFT, which in a few left the potential's cell as it was.", "In our tests the cohesive energies of 22 transition metals missed by 0.4 eV per atom on average, and a compound carries its elements' errors in proportion.", "A label such as S1 counts that element's sites, in the structure's order.", "The formation energy is relative to bcc Cs, bcc K, hcp Hf and orthorhombic S₈.", "Our list of phases has no other structure of this formula, so none was compared.", "The gap in r²SCAN+rVV10 is typically 20 to 30% too narrow, by our tests."], "structure": {"cell": {"a": 7.404, "b": 14.793, "c": 6.873, "beta": 102.64}, "sites": [["Cs", "4e", 0, 0.2565, 0.25], ["K", "4e", 0, 0.5896, 0.25], ["Hf", "4e", 0, 0.9529, 0.25], ["S", "4e", 0, 0.7936, 0.25], ["S", "8f", 0.217, 0.0398, 0.5038]], "relaxed_in": "r²SCAN+rVV10", "before_relaxation": {"source": "a calculated one from the Alexandria database", "space_group": "C2/c", "cell": {"a": 7.64, "b": 14.898, "c": 6.957, "beta": 100.36}, "sites": [["Cs", "4e", 0, 0.2505, 0.25], ["K", "4e", 0, 0.5856, 0.25], ["Hf", "4e", 0, 0.9522, 0.25], ["S", "4e", 0, 0.7934, 0.25], ["S", "8f", 0.2118, 0.035, 0.5]]}}, "values": {"formation_energy_eV_per_atom": -1.738, "energy_above_hull_meV_per_atom": 21, "cohesive_energy_eV_per_atom": 4.67, "band_gap_eV": 2.59, "gap_is_direct": false, "least_direct_gap_eV": 2.71, "density_g_per_cm3": 4.04, "volume_Å3_per_atom": 30.6, "magnetic_order": "none", "formation_energy_with_spin_orbit_eV_per_atom": -1.737, "band_gap_with_spin_orbit_eV": 2.58, "least_direct_gap_with_spin_orbit_eV": 2.7, "dimensions_of_bonding": 3, "is_polar": false, "nearest_neighbours_Å": {"Hf–S": 2.36, "K–S": 3.02, "Cs–S": 3.52}, "neighbours": {"Cs": "8 S at 3.52 to 3.84 Å [distorted CsS₈ cube]", "K": "5 S (1 at 3.02, 2 at 3.06 and 2 at 3.09 Å) [distorted KS₅ trigonal bipyramid]", "Hf": "5 S (1 at 2.36, 2 at 2.46 and 2 at 2.58 Å) [HfS₅ trigonal bipyramid]", "S1": "1 Hf at 2.36 Å, 1 K at 3.02 Å and 4 Cs (2 at 3.52 and 2 at 3.74 Å)", "S2": "2 Hf at 2.46 and 2.58 Å (95° apart), 2 K at 3.06 and 3.09 Å and 2 Cs at 3.83 and 3.84 Å"}, "shortest_distances_of_other_pairs_Å": {"Hf–Hf": 3.71}, "lowest_mixture_of_other_formulas": [{"formula": "Cs2HfS3", "space_group": "Cmcm", "share_of_atoms": 0.5, "formation_energy_eV_per_atom": -1.783, "structure_is_by_analogy": true}, {"formula": "K2HfS3", "space_group": "P6_3/mcm", "share_of_atoms": 0.5, "formation_energy_eV_per_atom": -1.735, "structure_is_by_analogy": true}], "energy_above_that_mixture_meV_per_atom": 21}, "notes_on_the_results": {"notes": ["Through its 5 S, Hf shares edges with 2 Hf. That count leaves out Cs and K.", "No moments survive from a start with parallel spins.", "The band gap is indirect, from a point near k = (0, 0.5, 0) to a point near k = (0.22, 1, 0.28). The least direct gap lies at the zone-boundary point k = (0, 1, 0). Here k is in the reciprocal axes of the conventional cell."], "on_the_method": {"known_error": "On compounds with a large volume per atom in our tests, it missed measured formation enthalpies by 0.06 eV per atom and volumes by 1.7% on average. Its competing phases and elements may have used any of our builds. Put on one zero, their energies agreed within 0.13 meV per atom in nine of ten, but about one magnetic run in fifty ended in another state."}}, "run_times": {"relaxation_and_ground_state": ["The learned potential PET-MAD, first guess at the structure, which DFT may not use (12 atoms): 13 s on 4 vCPUs (Intel Xeon).", "r²SCAN+rVV10 single point, 2 runs (12 atoms): 6 s (3×3×3 k-mesh) and 10 s (24 k-points, spin-polarised) on 4 vCPUs (AMD EPYC).", "r²SCAN+rVV10 single point (12 atoms, 120 k-points): 12 s on 16 vCPUs (Intel Xeon).", "r²SCAN+rVV10 relaxation (12 atoms, 24 k-points, 6 steps): 12 s on 16 vCPUs (Intel Xeon).", "r²SCAN+rVV10 single point with band energies, 2 runs (12 atoms, 24 k-points): 10 s (bands at 40 k-points) and 18 s (bands at 82 k-points) on 16 vCPUs (Intel Xeon).", "r²SCAN+rVV10+SOC single point with band energies (12 atoms, 3×3×3 k-mesh, bands at 12 k-points): 21 s on 16 vCPUs (Intel Xeon).", "Together these used 21 vCPU-minutes."]}}